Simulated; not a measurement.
{"formula": "NiAl2Se4", "space_group": "R-3m", "property": "relaxed structure and formation energy", "method": {"name": "r²SCAN+rVV10", "program": "dft", "known_error": "On layered crystals in our tests, it missed measured formation enthalpies by 0.08 eV per atom and volumes by 1.9% on average. Its competing phases and elements may have used any of our builds. Put on one zero, their energies agreed within 0.13 meV per atom in nine of ten, but about one magnetic run in fifty ended in another state."}, "notes": ["A learned potential took the relaxation's first steps, and DFT finished it. No distortion of lower symmetry was looked for, except any that an order of spins or orbitals brings, so the crystal may be unstable against one.", "The hull is built from a list of measured and predicted phases of these elements, in the same method. Most of those were relaxed by a learned potential and then loosely by DFT, which in a few left the potential's cell as it was.", "In our tests the cohesive energies of 22 transition metals missed by 0.4 eV per atom on average, and a compound carries its elements' errors in proportion.", "A label such as Se1 counts that element's sites, in the structure's order.", "The formation energy is relative to ferromagnetic fcc Ni, fcc Al and trigonal Se.", "Our list of phases has no other structure of this formula, so none was compared.", "Its gap is called direct or indirect in the zone of the magnetic cell, which is 4 times as large as the crystal's primitive cell and folds its bands.", "Without a U, the gap in r²SCAN+rVV10 of a compound with moments on an open d shell can be several times too narrow.", "r²SCAN+rVV10 can choose the wrong magnetic order, or give one to a crystal that really has none."], "caution": "Some of these results are doubtful; see the notes after them.", "values": {"formation_energy_eV_per_atom": -0.805, "energy_above_hull_meV_per_atom": 9, "cohesive_energy_eV_per_atom": 4.12, "band_gap_eV": 1.22, "gap_is_direct": false, "least_direct_gap_eV": 1.3, "density_g_per_cm3": 4.52, "volume_Å3_per_atom": 22.49, "magnetic_order": "antiferromagnetic", "kind_of_order_is_decided_in_this_method": true, "net_moment_μB_per_formula_unit": 0.0, "dimensions_of_bonding": 2, "is_polar": false, "nearest_neighbours_Å": {"Al–Se": 2.31, "Ni–Se": 2.52}, "neighbours": {"Ni": "6 Se at 2.52 Å [NiSe₆ octahedron, angles 83 to 97°]", "Al": "4 Se (1 at 2.31 and 3 at 2.44 Å) [AlSe₄ tetrahedron, angles 101 to 117°]", "Se1": "3 Al at 2.44 Å", "Se2": "1 Al at 2.31 Å and 3 Ni at 2.52 Å"}, "shortest_distances_of_other_pairs_Å": {"Ni–Ni": 3.78, "Al–Al": 3.78}, "lowest_mixture_of_other_formulas": [{"formula": "Al2Se3", "space_group": "Pnma", "share_of_atoms": 0.714, "formation_energy_eV_per_atom": -0.996, "structure_is_by_analogy": true}, {"formula": "NiSe", "space_group": "P6_3/mmc", "share_of_atoms": 0.286, "formation_energy_eV_per_atom": -0.36, "structure_is_from": "the Materials Project"}], "energy_above_that_mixture_meV_per_atom": 9}, "structure": {"cell": {"a": 3.778, "c": 38.196}, "sites": [["Ni", "3a", 0, 0, 0], ["Al", "6c", 0, 0, 0.2395], ["Se", "6c", 0, 0, 0.1226], ["Se", "6c", 0, 0, 0.3001]], "relaxed_in": "r²SCAN+rVV10", "before_relaxation": {"source": "a calculated one from the Alexandria database", "space_group": "R-3m", "cell": {"a": 3.793, "c": 40.437}, "sites": [["Ni", "3a", 0, 0, 0], ["Al", "6c", 0, 0, 0.2444], ["Se", "6c", 0, 0, 0.117], ["Se", "6c", 0, 0, 0.3028]]}}, "notes_on_the_results": {"notes": ["Through its 6 Se, Ni shares edges with 6 Ni, and corners with 6 Al. Through its 4 Se, Al shares corners with 3 Ni and 6 Al (Al–Se–Al 101°).", "The strongest bonds, judged by their lengths, form layers, and the shortest contact between those is Se–Se at 4.01 Å.", "The Al₂Se₃ in the mixture lies 5 meV per atom below a measured form, which is in space group Cc (COD 2310488).", "A non-collinear magnetic order, of which none was calculated, is likely to be lower.", "In its magnetic order, a distortion strains the crystal by up to 0.3% and shifts atoms by up to 0.03 Å, which is averaged out in the structure that is given."]}, "run_times": {"relaxation_and_ground_state": ["The learned potential PET-OMat, first guess at the structure, which DFT may not use (7 atoms): 9 s on 4 vCPUs (Intel Xeon).", "r²SCAN+rVV10 single point, 5 runs: from 7 s (7 atoms, 128 k-points, light settings) to 13 s (14 atoms, 64 k-points, spin-polarised, light settings) on 4 vCPUs (AMD EPYC), summing to 48 s.", "r²SCAN+rVV10 single point, 3 runs (spin-polarised, light settings): from 9 s (14 atoms, 64 k-points) to 17 s (28 atoms, 32 k-points) on 16 vCPUs (AMD EPYC), summing to 35 s.", "r²SCAN+rVV10 relaxation, 6 runs (spin-polarised): from 11 s (7 atoms, 128 k-points, 8 steps) to 36 s (28 atoms, 75 k-points, 2 steps) on 16 vCPUs (AMD EPYC), summing to 1.9 min.", "r²SCAN+rVV10 single point with band energies, 3 runs (28 atoms, 75 k-points, spin-polarised): from 38 s (bands at 11 k-points) to 70 s (bands at 34 k-points) on 16 vCPUs (AMD EPYC), summing to 2.9 min.", "Together these used 90 vCPU-minutes."]}}